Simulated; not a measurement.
{"formula": "MgScSe2", "space_group": "P-3m1", "property": "optical response and colour of a metal", "method": {"name": "r²SCAN", "program": "dft", "known_error": "In our tests on 21 metals, its reflectance near 633 nm missed the measured one by 4 percentage points in the median, but by 19 to 28 in copper, TiN and AuAl₂, and in an earlier test by 38 in VN."}, "notes": ["The spectrum is that of independent particles, without local fields or spin–orbit coupling. The free electrons' damping isn't calculated, but taken as 0.1 eV. The transitions between bands are smeared by 0.1 eV, and their lifetimes, which would smooth peaks and dips, are left out.", "A reflectance is a flat surface's at normal incidence, and the colour is that of its mirror reflection in daylight. They and ε are means over polarisations. The film is free-standing and has that mean ε, and the sunlight is AM1.5G. The sphere is far smaller than the wavelength, and a value for a range is a mean over photon energy. The dip is the lowest clear local minimum from 390 to 750 nm, and its place is only rough.", "The lowest plasmon is taken as the first energy at which ε₁ rises through zero with an ε₂ under 2, or under 5 if that zero is sharp. The strongest peak of energy loss can lie far higher."], "caution": "Some of these results are doubtful; see the notes after them.", "structure": {"cell": {"a": 3.854, "c": 19.072}, "sites": [["Mg", "1a", 0, 0, 0], ["Mg", "2d", "1/3", "2/3", 0.166], ["Sc", "1b", 0, 0, 0.5], ["Sc", "2d", "1/3", "2/3", 0.6619], ["Se", "2c", 0, 0, 0.2488], ["Se", "2d", "1/3", "2/3", 0.4177], ["Se", "2d", "1/3", "2/3", 0.9169]], "relaxed_in": "r²SCAN", "starting_structure": "a calculated one from the Alexandria database"}, "values": {"unscreened_plasma_energy_of_free_electrons_eV": 3.13, "least_unscreened_plasma_energy_over_polarisations_eV": 0.43, "polarisation_of_plasmon_and_onset": "across c", "lowest_plasmon_eV": 1.73, "interband_onset_eV": null, "width_of_clear_window_above_plasmon_eV": 0.07, "reflectance_percent": {"450 nm": 15, "550 nm": 7, "633 nm": 8, "650 nm": 9}, "permittivity_at_633_nm": {"ε1": 1.2, "ε2": 1.6}, "dip_in_reflectance": {"wavelength_nm": 590, "reflectance_percent": 5}, "interband_ε2": {"0.5 eV": 11, "0.75 eV": 28, "1 eV": 14, "1.25 eV": 8.8, "1.5 eV": 0.97, "2 eV": 1.3, "3 eV": 0.69, "5 eV": 8.8}, "colour_CIELAB": {"L*": 33, "a*": 4, "b*": -20, "C*": 20}, "sunlight_absorbed_by_an_opaque_piece_percent": 59, "daylight_through_a_10_nm_film_percent": 90, "width_of_hyperbolic_range_eV": 0.36, "absorption_of_a_small_sphere_in_water_um2_per_um3": {"400 to 700 nm": 5.8, "700 to 1350 nm": 28}, "mean_interband_ε2_from_800_to_2500_nm": 14}, "ground_state": {"method": "r²SCAN", "program": "dft", "energy_above_hull_meV_per_atom": 38, "magnetic_order": "none"}, "notes_on_the_results": {"notes": ["The free electrons' plasma energy is 3.13 eV (3.8 across c and 0.4 along c). The plasmon is given for light polarised across c, where the crystal conducts best. With the transitions between bands, the lowest plasmon lies at 1.73 eV, where that polarisation's ε₁ rises through zero and ε₂, with the free electrons' part, is 1.2. By axis, the lowest plasmons are: 1.73 eV across c and 1.77 eV along c.", "Up to 8 eV, the mean ε₂ of the transitions between bands has local peaks of 29 at 0.8 eV, 1.5 at 1.9 eV and 11 at 6.0 eV. For light polarised across c, the ε₂ of the transitions between bands is already over 1 at 0.3 eV, the lowest energy that is looked at, so no onset is given. But it falls under 1 higher up. Counting only energies below 5 eV, it stays there longest from 2.05 eV, and that stretch ends at 3.33 eV. It stays under 1 from the plasmon up to 1.80 eV, which is a clear window of 0.07 eV, less than the transitions are smeared by.", "At 633 nm, depending on the polarisation, it reflects 7% across c and 12% along c, a contrast of 5 points.", "Between 0.5 and 5 eV, a small sphere of it in water absorbs with its most prominent peak at 1.59 eV, where its cross-section for each volume is 80 μm² per μm³ and ε is −3.5 + 1.0i for the polarisation that absorbs most. The sphere's plasmon needs ε₁ near −3.5 and a small ε₂.", "From 0.3 eV, the lowest energy that is looked at, to 0.66 eV the crystal is hyperbolic: ε₁ is negative for one polarisation and positive for another, and in both larger in size than ε₂. The loss matters least at 0.37 eV, where ε is −89 + 31i across c and 39 + 2.1i along c. Its upper end is set by the positive ε₁, and just beyond it ε is 46 + 47i along c.", "Along the direction that has next to no free electrons, ε₁ is negative near 1.4 eV, just above a strong transition between bands. Local fields would move that resonance up, and its lifetime, which the smearing here gives no far tail, would weaken it. So a contrast, a colour or a hyperbolic range that rests on it is unreliable."]}, "run_times": {"this_property": ["r²SCAN single point with independent-particle optics (12 atoms, 288 k-points, 167 bands, k·p interpolation between the k-points): 2.1 min on 4 vCPUs (AMD EPYC)."]}}